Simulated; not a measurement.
{"material": "amorphous Al₀.₇Ca₀.₃O₁.₃₅ on 3C-SiC", "family": "amorphous insulators on silicon, germanium and other cubic channels", "design": {"channel": "3C-SiC", "host": "Al", "guest": "Ca", "share": 0.3, "nitrogen": 0}, "what": "one cell of amorphous Al₀.₇Ca₀.₃O₁.₃₅", "formula": "Al36Ca15O69", "method": "Quenched from the melt with the learned potential PET-MAD, which also gave the vibrations, and relaxed with its cell in r²SCAN (our DFT code). The gap with vibrations is from one snapshot, so its difference from the gap at rest is noisy. A gap is at Γ. It passes over one filled level for every 20 anions, and up to as many empty ones that are spread over fewer than ten atoms. Our DFT code is version 0.2.0, and VASP is version 6.6.1, in our patched build r10. PET-MAD gives forces in two ways, as the gradient of its energy and by a quicker direct prediction, which needn't agree with it. This cell was quenched with the gradient, and the glasses in the method's own check against measurements with the direct forces. The optical permittivity is from r²SCAN in VASP.", "check_against_measurements": {"summary": "This method failed its check, against internal photoemission from one group on 12 channels and photoemission from seven groups on silicon. Between channels, a change in the insulator's conduction edge over the channel's valence edge was 0.68 eV off (root mean square), where 0.5 was allowed and predicting no change gives 0.70. A change of insulator was 0.69 eV off for electrons, against 0.64, and 0.87 for holes, against 0.92. Without silica, both were about twice as far off as predicting no change. Against internal photoemission, the conduction edges of insulators other than silica lay 0.5 eV too low on silicon, on average, and 0.5 eV too high on germanium. Barriers for holes were 0.7 eV too high on average, and Al₂O₃'s and HfO₂'s on silicon 0.9 to 2.3 eV too high. Nine of the alloy channels weren't compared, SiGe among them. The channel's gap, which the barrier for electrons subtracts, is unchecked, as are the density, the permittivity and the bonds.", "properties": {}}, "caveats": ["By our own rule, a cell is partly crystallised if its cations' strongest Bragg peak is over half a perfect crystal's. Glassy ones have 0.15 to 0.4 of it, and some lie between.", "The hybrid's gaps of these glasses can miss those of real films by about 2 eV either way. Silica's is 9.9 eV against a measured 8.9 (Afanas'ev and Stesmans, 2000)."], "quench_ps": 13.8, "partly_crystallised": false, "density_g_cm3": 2.823, "optical_permittivity_zz": 2.702, "gap_ev": {"r2scan": 4.082, "hse06": 5.11, "dielectric_dependent_pbe0": 6.989, "dielectric_dependent_pbe0_with_vibrations": 6.745}, "cations": {"Al": {"anions_around": 4.111, "median_bond_angstrom": 1.77}, "Ca": {"anions_around": 6.133, "median_bond_angstrom": 2.433}}, "largest_force_left_ev_angstrom": 0.057, "structure_from_learned_potential": {"lattice_angstrom": [[11.671, 0.0, 0.0], [0.0, 11.671, 0.0], [0.0, 0.0, 11.671]], "sites_fractional": [["Al", 0.728, 0.2805, 0.2904], ["O", 0.4918, 0.7634, 0.205], ["Al", 0.1291, 0.6831, 0.9003], ["O", 0.6171, 0.3901, 0.6398], ["O", 0.6358, 0.0243, 0.5516], ["O", 0.6856, 0.5423, 0.2679], ["O", 0.1325, 0.1221, 0.6035], ["Al", 0.7194, 0.5695, 0.1271], ["O", 0.5431, 0.1505, 0.9918], ["Al", 0.5376, 0.031, 0.0885], ["O", 0.327, 0.2641, 0.6763], ["Ca", 0.0129, 0.1397, 0.3791], ["O", 0.4137, 0.0341, 0.6116], ["O", 0.2776, 0.8602, 0.7444], ["Al", 0.2692, 0.4005, 0.338], ["O", 0.7588, 0.3816, 0.4004], ["O", 0.5811, 0.9041, 0.0071], ["O", 0.0843, 0.7359, 0.4025], ["O", 0.4608, 0.6656, 0.4166], ["O", 0.433, 0.1365, 0.4023], ["O", 0.724, 0.6069, 0.4732], ["O", 0.7845, 0.144, 0.3462], ["O", 0.8565, 0.6972, 0.3122], ["O", 0.1291, 0.3784, 0.8153], ["O", 0.6514, 0.4865, 0.022], ["Al", 0.4112, 0.9058, 0.6968], ["Ca", 0.1667, 0.1883, 0.7896], ["O", 0.7914, 0.2886, 0.1538], ["Al", 0.7705, 0.0663, 0.4836], ["Al", 0.5472, 0.4996, 0.7104], ["Ca", 0.94, 0.8421, 0.7832], ["Ca", 0.042, 0.5867, 0.2213], ["Al", 0.1437, 0.8384, 0.3033], ["O", 0.2444, 0.5669, 0.8771], ["Ca", 0.9159, 0.817, 0.4628], ["O", 0.3525, 0.0924, 0.8339], ["Al", 0.4159, 0.1547, 0.7155], ["Al", 0.449, 0.262, 0.3235], ["O", 0.911, 0.0272, 0.5229], ["O", 0.4319, 0.5432, 0.6242], ["Ca", 0.5673, 0.4781, 0.4174], ["Al", 0.6273, 0.038, 0.7018], ["Al", 0.6548, 0.9037, 0.8759], ["O", 0.0982, 0.6988, 0.7527], ["Al", 0.4187, 0.7884, 0.3329], ["O", 0.4607, 0.7731, 0.6534], ["O", 0.1917, 0.4482, 0.0889], ["O", 0.3853, 0.0401, 0.091], ["Al", 0.8135, 0.5512, 0.3559], ["O", 0.2813, 0.7867, 0.2825], ["Al", 0.914, 0.5075, 0.982], ["O", 0.0564, 0.8826, 0.6242], ["O", 0.4804, 0.4779, 0.8417], ["O", 0.8955, 0.1358, 0.9893], ["Al", 0.5112, 0.5209, 0.9817], ["Al", 0.148, 0.457, 0.9433], ["Al", 0.5634, 0.7686, 0.0767], ["Al", 0.7666, 0.6594, 0.8044], ["Al", 0.1684, 0.6226, 0.4564], ["Al", 0.7601, 0.013, 0.2607], ["O", 0.7591, 0.2074, 0.5795], ["O", 0.9668, 0.0634, 0.7679], ["Al", 0.6815, 0.2699, 0.6959], ["Al", 0.3155, 0.363, 0.0928], ["Al", 0.7677, 0.5784, 0.6093], ["O", 0.7395, 0.0162, 0.8078], ["O", 0.7493, 0.7903, 0.8698], ["O", 0.4201, 0.4684, 0.0868], ["O", 0.8704, 0.9705, 0.1663], ["O", 0.1295, 0.9876, 0.3194], ["O", 0.9656, 0.37, 0.0014], ["O", 0.1056, 0.9956, 0.0533], ["O", 0.628, 0.0297, 0.2018], ["O", 0.4839, 0.8946, 0.4099], ["O", 0.7622, 0.9284, 0.386], ["O", 0.8481, 0.4522, 0.6152], ["O", 0.1567, 0.317, 0.39], ["O", 0.544, 0.9345, 0.7749], ["Ca", 0.2709, 0.1981, 0.5079], ["Al", 0.0201, 0.0316, 0.6271], ["O", 0.488, 0.6727, 0.988], ["Ca", 0.3241, 0.6476, 0.1328], ["Ca", 0.2218, 0.0978, 0.178], ["Ca", 0.3738, 0.7025, 0.8374], ["O", 0.9565, 0.4899, 0.3588], ["O", 0.8699, 0.5684, 0.1097], ["Ca", 0.2919, 0.4452, 0.7235], ["Ca", 0.6714, 0.2922, 0.9976], ["O", 0.254, 0.7015, 0.558], ["O", 0.9657, 0.2892, 0.4941], ["O", 0.8419, 0.547, 0.8607], ["O", 0.3957, 0.3734, 0.4153], ["O", 0.2189, 0.543, 0.3315], ["O", 0.6579, 0.6014, 0.7177], ["O", 0.0474, 0.5704, 0.9576], ["O", 0.0144, 0.1763, 0.1745], ["O", 0.325, 0.2942, 0.2297], ["Al", 0.9734, 0.0515, 0.0952], ["Al", 0.4953, 0.0223, 0.4769], ["O", 0.2325, 0.7613, 0.9891], ["O", 0.016, 0.7957, 0.9492], ["Ca", 0.0005, 0.5193, 0.7186], ["O", 0.1104, 0.5087, 0.5426], ["Al", 0.173, 0.7926, 0.6605], ["O", 0.5657, 0.1734, 0.724], ["Al", 0.829, 0.3329, 0.5246], ["Al", 0.121, 0.8479, 0.0439], ["Al", 0.8501, 0.1245, 0.8422], ["Al", 0.9228, 0.2615, 0.0882], ["O", 0.2982, 0.25, 0.9977], ["O", 0.7668, 0.2498, 0.8198], ["O", 0.8538, 0.6884, 0.6758], ["O", 0.5815, 0.2965, 0.2764], ["O", 0.077, 0.7849, 0.1747], ["Al", 0.3915, 0.1367, 0.971], ["Ca", 0.6621, 0.7511, 0.3369], ["O", 0.6971, 0.7191, 0.1131], ["Al", 0.0454, 0.4058, 0.4481], ["Al", 0.409, 0.675, 0.5572], ["Ca", 0.8798, 0.7764, 0.1239]]}, "structure_after_r2scan": {"lattice_angstrom": [[11.866, 0.226, -0.065], [0.226, 11.421, -0.217], [-0.065, -0.217, 11.625]], "sites_fractional": [["Al", 0.7264, 0.285, 0.2883], ["O", 0.4863, 0.7409, 0.2027], ["Al", 0.1302, 0.6824, 0.8993], ["O", 0.6134, 0.3984, 0.6226], ["O", 0.6401, 0.0221, 0.5519], ["O", 0.6931, 0.5424, 0.2706], ["O", 0.1291, 0.1111, 0.608], ["Al", 0.7302, 0.5723, 0.1331], ["O", 0.5409, 0.1458, 0.9873], ["Al", 0.5331, 0.0324, 0.0891], ["O", 0.316, 0.2633, 0.662], ["Ca", 0.0036, 0.1344, 0.3734], ["O", 0.4153, 0.0359, 0.6031], ["O", 0.2653, 0.8744, 0.7517], ["Al", 0.2692, 0.3941, 0.3409], ["O", 0.7688, 0.3852, 0.3999], ["O", 0.5723, 0.8985, 0.0094], ["O", 0.0873, 0.7402, 0.4041], ["O", 0.4544, 0.6552, 0.43], ["O", 0.4375, 0.1283, 0.3974], ["O", 0.7257, 0.6148, 0.4787], ["O", 0.7848, 0.1471, 0.3431], ["O", 0.8602, 0.6922, 0.3177], ["O", 0.1305, 0.3797, 0.8043], ["O", 0.6606, 0.4915, 0.0285], ["Al", 0.3985, 0.9297, 0.7156], ["Ca", 0.171, 0.1893, 0.783], ["O", 0.7788, 0.2931, 0.1491], ["Al", 0.7689, 0.068, 0.4803], ["Al", 0.5494, 0.4978, 0.7207], ["Ca", 0.9365, 0.844, 0.7854], ["Ca", 0.0308, 0.6031, 0.2407], ["Al", 0.1502, 0.8435, 0.3104], ["O", 0.2514, 0.566, 0.8673], ["Ca", 0.914, 0.8144, 0.4634], ["O", 0.3652, 0.0832, 0.815], ["Al", 0.4184, 0.1654, 0.7015], ["Al", 0.4516, 0.2598, 0.3302], ["O", 0.9103, 0.0266, 0.5157], ["O", 0.425, 0.5609, 0.6632], ["Ca", 0.5713, 0.4772, 0.4176], ["Al", 0.6266, 0.0372, 0.7035], ["Al", 0.6513, 0.9079, 0.8821], ["O", 0.0976, 0.7009, 0.7533], ["Al", 0.4225, 0.7735, 0.3361], ["O", 0.4461, 0.7923, 0.659], ["O", 0.2065, 0.4549, 0.0785], ["O", 0.3828, 0.0425, 0.0827], ["Al", 0.8153, 0.5464, 0.3643], ["O", 0.2845, 0.7822, 0.2908], ["Al", 0.9243, 0.5053, 0.982], ["O", 0.0471, 0.8768, 0.6229], ["O", 0.5223, 0.4362, 0.851], ["O", 0.8867, 0.1338, 0.9878], ["Al", 0.5221, 0.5146, 0.9827], ["Al", 0.166, 0.4583, 0.9316], ["Al", 0.5602, 0.7613, 0.0777], ["Al", 0.7652, 0.6608, 0.8158], ["Al", 0.1691, 0.6222, 0.4597], ["Al", 0.7581, 0.0153, 0.2556], ["O", 0.76, 0.2105, 0.5716], ["O", 0.958, 0.0614, 0.7645], ["Al", 0.6771, 0.2763, 0.6855], ["Al", 0.3254, 0.3607, 0.0876], ["Al", 0.7612, 0.5823, 0.6159], ["O", 0.7375, 0.0152, 0.8103], ["O", 0.7528, 0.7947, 0.8888], ["O", 0.4311, 0.4607, 0.0821], ["O", 0.8704, 0.9726, 0.1631], ["O", 0.1467, 0.9984, 0.3288], ["O", 0.9635, 0.3625, 0.0015], ["O", 0.1041, 0.0004, 0.0561], ["O", 0.6258, 0.0345, 0.2001], ["O", 0.5001, 0.8825, 0.401], ["O", 0.7618, 0.9309, 0.3793], ["O", 0.8444, 0.453, 0.6206], ["O", 0.1619, 0.3061, 0.3877], ["O", 0.5453, 0.9409, 0.7789], ["Ca", 0.261, 0.1594, 0.4967], ["Al", 0.0138, 0.0297, 0.6256], ["O", 0.4917, 0.6676, 0.977], ["Ca", 0.3203, 0.6396, 0.1282], ["Ca", 0.2214, 0.1047, 0.1771], ["Ca", 0.3705, 0.7074, 0.8325], ["O", 0.9601, 0.4877, 0.3673], ["O", 0.8779, 0.5744, 0.109], ["Ca", 0.267, 0.4529, 0.686], ["Ca", 0.6609, 0.2963, 0.9811], ["O", 0.251, 0.6996, 0.5656], ["O", 0.9728, 0.2877, 0.4987], ["O", 0.8457, 0.5466, 0.8653], ["O", 0.3945, 0.3769, 0.4197], ["O", 0.2135, 0.538, 0.3341], ["O", 0.6555, 0.6045, 0.7282], ["O", 0.0531, 0.5648, 0.9466], ["O", 0.0017, 0.1802, 0.1777], ["O", 0.3315, 0.2926, 0.2258], ["Al", 0.9688, 0.0533, 0.0928], ["Al", 0.5028, 0.0135, 0.4743], ["O", 0.2288, 0.7597, 0.9931], ["O", 0.0141, 0.7966, 0.9539], ["Ca", 0.9938, 0.5205, 0.7241], ["O", 0.1171, 0.5059, 0.5457], ["Al", 0.1689, 0.797, 0.6664], ["O", 0.5647, 0.181, 0.7151], ["Al", 0.8355, 0.3326, 0.5246], ["Al", 0.1178, 0.8489, 0.0502], ["Al", 0.8441, 0.126, 0.8397], ["Al", 0.9103, 0.2643, 0.0882], ["O", 0.3007, 0.2508, 0.9823], ["O", 0.7607, 0.2526, 0.8108], ["O", 0.8468, 0.6905, 0.6869], ["O", 0.5816, 0.3014, 0.2934], ["O", 0.0765, 0.7943, 0.1821], ["Al", 0.3937, 0.1313, 0.9593], ["Ca", 0.6676, 0.7561, 0.3359], ["O", 0.6964, 0.7252, 0.1231], ["Al", 0.0518, 0.3999, 0.4495], ["Al", 0.4051, 0.6802, 0.5703], ["Ca", 0.8754, 0.7801, 0.1046]]}, "run_times": ["r²SCAN and HSE06 on the channel's crystal in our DFT code (8 atoms): 9 s on 16 vCPUs (AMD EPYC).", "melt and quench of the insulator on the channel with PET-MAD, 10 runs (244 atoms): 1,217 to 2,114 s each on 16 vCPUs (AMD EPYC).", "r²SCAN relaxation of the stack in our DFT code, 10 runs (244 atoms): 68 to 233 s each on 16 vCPUs (AMD EPYC, Intel Xeon).", "melt, quench and vibrations of the glass with PET-MAD, on its energy's gradient, 6 runs (120 atoms): 6,533 to 6,883 s each on 4 vCPUs (AMD EPYC).", "r²SCAN relaxation of the glass in our DFT code, 6 runs (120 atoms): 130 to 275 s each on 16 vCPUs (AMD EPYC, Intel Xeon).", "levels of the glass in our DFT code, once with HSE06 and twice with dielectric-dependent PBE0, 6 runs (120 atoms): 269 to 427 s each on 16 vCPUs (AMD EPYC, Intel Xeon)."]}